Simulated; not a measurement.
{"formula": "La2InAl2", "space_group": "P4/mbm", "property": "electric field gradients and quadrupole couplings", "method": {"name": "r²SCAN", "program": "dft", "known_error": "In our tests on 74 crystals, 83 quadrupole couplings of various elements lay typically 10% from the measured ones, and within 25% four times in five, though small ones can be far off."}, "notes": ["The gradients are for atoms at rest. Vzz is the tensor's principal value of largest size. A coupling is the size of eQVzz/h, for the isotope's tabulated quadrupole moment Q (Stone, IAEA, INDC(NDS)-0833, 2021).", "Spin–orbit coupling is left out, which can move the gradients at and beside In. In our tests it moved some heavy elements' by next to nothing, and Bi's in Bi₂Se₃ by over half."], "caution": "Some of these results are doubtful; see the notes after them.", "values": {"sites": {"La": {"Vzz_1e21_V_per_m2": 5.41, "asymmetry": 0.78, "isotope": "139La", "quadrupole_coupling_size_MHz": 27.0, "highest_NQR_line_MHz": 5.41}, "In": {"Vzz_1e21_V_per_m2": -3.46, "asymmetry": 0.0, "isotope": "115In", "quadrupole_coupling_size_MHz": 64.5, "highest_NQR_line_MHz": 10.8}, "Al": {"Vzz_1e21_V_per_m2": -2.51, "asymmetry": 0.97, "Vzz_axis": "along c", "isotope": "27Al", "quadrupole_coupling_size_MHz": 8.9, "highest_NQR_line_MHz": 2.37}}}, "structure": {"cell": {"a": 7.466, "c": 4.902}, "sites": [["La", "4g", 0.1716, 0.6716, 0], ["In", "2b", 0, 0, 0.5], ["Al", "4h", 0.3737, 0.8737, 0.5]], "relaxed_in": "r²SCAN", "starting_structure": "a calculated one from the Alexandria database"}, "ground_state": {"method": "r²SCAN", "program": "dft", "energy_above_hull_meV_per_atom": 79, "magnetic_order": "none"}, "notes_on_the_results": {"notes": ["By Löwdin's projections, Al's p orbital along the axis of Vzz holds 0.86 electrons, and the two across it 0.68 each on average. These counts move charge from anions to cations, so they compare only between sites with like neighbours, and to about 0.03 electron. In our tests an imbalance of under 0.2 electron followed the gradient poorly.", "At La and In, a coarser mesh of k-points may change the gradient by up to a quarter, or by 0.04 × 10²¹ V/m² where it is small.", "Where the asymmetry is near 1, Vzz's sign and axis say little."]}, "run_times": {"this_property": ["r²SCAN single point with electric field gradients (10 atoms, 1,408 k-points): 14 s on 16 vCPUs (AMD EPYC).", "r²SCAN single point with electric field gradients (10 atoms, 648 k-points): 20 s on 4 vCPUs (AMD EPYC).", "r²SCAN single point (10 atoms, 320 k-points): 21 s on 4 vCPUs (AMD EPYC).", "Together these used 6.5 vCPU-minutes."]}}